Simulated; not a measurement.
{"formula": "Sr2IrAuN", "space_group": "P4/mmm", "property": "Bader charges", "method": {"name": "r²SCAN, with Bader's analysis of the density", "program": "our DFT code", "known_error": "In our tests on over 100 crystals, our DFT code's and VASP's mean charges of an element differed by 0.01 e in the median, and by about 0.3 e at most, in perchlorates, where our DFT code's match a calculation with all the electrons."}, "notes": ["A Bader charge is not an oxidation state: in a salt it's usually smaller, and in an alloy it also counts how the atoms share the space.", "Our own script averages the atoms' charges, and gives any maximum of the density on a bond between two like atoms of a non-metal or metalloid to those atoms.", "Electrons between the atoms, as in an electride, count as an atom's unless the density has a maximum there.", "The values leave out spin–orbit coupling."], "structure": {"cell": {"a": 5.418, "c": 3.759}, "sites": [["Sr", "2e", 0, 0.5, 0.5], ["Ir", "1a", 0, 0, 0], ["Au", "1c", 0.5, 0.5, 0], ["N", "1b", 0, 0, 0.5]], "relaxed_in": "r²SCAN", "starting_structure": "a calculated one from the Open Quantum Materials Database"}, "values": {"mean_charges_e": {"Sr": 1.41, "Ir": -0.33, "Au": -1.16, "N": -1.34}, "mean_basin_volumes_Å3": {"Sr": 18.2, "Ir": 27.1, "Au": 34.4, "N": 12.4}}, "ground_state": {"method": "r²SCAN", "program": "our DFT code", "energy_above_hull_meV_per_atom": 0, "magnetic_order": "none"}, "run_times": {"this_property": ["Our DFT code, r²SCAN single point with Bader charges (5 atoms, 784 k-points): 11 s on 4 vCPUs (AMD EPYC)."]}}